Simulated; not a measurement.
{"material": "amorphous Ta₀.₈Ge₀.₂O₂.₄ on 4H-SiC", "family": "amorphous insulators on GaN and silicon carbide", "design": {"channel": "4H-SiC", "host": "Ta", "guest": "Ge", "share": 0.2, "nitrogen": 0}, "what": "one cell of amorphous Ta₀.₈Ge₀.₂O₂.₄", "formula": "Ta24Ge6O72", "method": "Quenched from the melt with the learned potential PET-MAD, which also gave the vibrations, and relaxed with its cell in r²SCAN (our DFT code). The gap with vibrations is from one snapshot, so its difference from the gap at rest is noisy. A gap is at Γ. It passes over one filled level for every 20 anions, and up to as many empty ones that are spread over fewer than ten atoms. The optical permittivity is from r²SCAN in VASP.", "check_against_measurements": {"summary": "Barriers for holes were compared with 18 photoemission values from three groups, mostly of simple oxides on GaN. A change of insulator within one group's values was 0.63 eV off, against 1.03 eV for predicting no change, but among the metal oxides alone it was hardly better than predicting no change. Barriers for electrons failed the same check (1.6 eV off, no better than no change), and oxynitrides, the interface's own dipole and the other properties are unchecked.", "properties": {"barrier for holes": {"bar": "missed, with an error in a change of 0.63 eV, where 0.5 was allowed and predicting no change gives 1.03", "least_change_taken_as_resolved": "0.65 eV"}}, "failed": {"barrier for electrons": "an error in a change of 1.63 eV, against a bar of 0.50 and 1.60 for predicting no change"}}, "known_limit": "Against 12 measured cases on GaN and SiC, ten of this method's conduction edges were within about 0.8 eV, as often high as low. MgO's was about 3 eV too low, and that of an oxide of Al and Ti 1.5 eV too high. So a change in the barrier for electrons between insulators was no better than predicting none.", "caveats": ["By our own rule, a cell is partly crystallised if its cations' strongest Bragg peak is over half a perfect crystal's. Glassy ones have 0.15 to 0.4 of it, and some lie between.", "The hybrid's gaps of these glasses can miss those of real films by about 2 eV either way. Silica's is 9.9 eV against a measured 8.9 (Afanas'ev and Stesmans, 2000), and MgO's barriers on GaN are 2.3 eV for holes and 0.1 for electrons, against a measured 1.2 and 2.8 (Supardan and colleagues, 2019)."], "quench_ps": 13.8, "partly_crystallised": false, "density_g_cm3": 5.963, "optical_permittivity_zz": 3.43, "gap_ev": {"r2scan": 4.028, "hse06": 5.1, "dielectric_dependent_pbe0": 6.259, "dielectric_dependent_pbe0_with_vibrations": 6.082}, "cations": {"Ge": {"anions_around": 4.0, "median_bond_angstrom": 1.737}, "Ta": {"anions_around": 5.583, "median_bond_angstrom": 1.954}}, "largest_force_left_ev_angstrom": 0.058, "structure_from_learned_potential": {"lattice_angstrom": [[11.803, 0.0, 0.0], [0.0, 11.803, 0.0], [0.0, 0.0, 11.803]], "sites_fractional": [["O", 0.309, 0.543, 0.7761], ["O", 0.4738, 0.4059, 0.8723], ["O", 0.2929, 0.272, 0.0669], ["O", 0.1104, 0.9204, 0.7248], ["Ta", 0.61, 0.1611, 0.641], ["Ta", 0.5038, 0.3373, 0.4828], ["O", 0.7124, 0.9062, 0.738], ["Ta", 0.1203, 0.0502, 0.8502], ["O", 0.315, 0.2905, 0.7271], ["O", 0.4631, 0.1083, 0.001], ["Ta", 0.9685, 0.7384, 0.5204], ["O", 0.1636, 0.1517, 0.7387], ["O", 0.6439, 0.4962, 0.2137], ["O", 0.0312, 0.9056, 0.4875], ["O", 0.4662, 0.5963, 0.3319], ["Ta", 0.7488, 0.6137, 0.211], ["Ta", 0.3498, 0.7145, 0.7831], ["Ta", 0.0114, 0.7877, 0.8214], ["O", 0.2837, 0.9476, 0.0975], ["Ta", 0.3269, 0.2964, 0.22], ["O", 0.4483, 0.3267, 0.3345], ["O", 0.2531, 0.6699, 0.283], ["O", 0.353, 0.1336, 0.2113], ["Ge", 0.0049, 0.5462, 0.3176], ["O", 0.7601, 0.7801, 0.1895], ["O", 0.3375, 0.7854, 0.9235], ["O", 0.4444, 0.7181, 0.495], ["O", 0.5967, 0.9296, 0.0682], ["O", 0.0472, 0.4454, 0.4175], ["O", 0.4964, 0.6563, 0.7635], ["O", 0.2748, 0.8688, 0.4358], ["O", 0.9257, 0.3355, 0.6167], ["O", 0.6706, 0.488, 0.9528], ["Ge", 0.0984, 0.3087, 0.4122], ["O", 0.5053, 0.0952, 0.7439], ["O", 0.3041, 0.0148, 0.8688], ["O", 0.9262, 0.5837, 0.5654], ["O", 0.3214, 0.4651, 0.2091], ["O", 0.4541, 0.8241, 0.2583], ["O", 0.9038, 0.0462, 0.6351], ["O", 0.1511, 0.0667, 0.5316], ["Ta", 0.7359, 0.9455, 0.4483], ["Ta", 0.1892, 0.8928, 0.5748], ["Ge", 0.4009, 0.9931, 0.7606], ["O", 0.644, 0.9199, 0.3266], ["O", 0.4037, 0.208, 0.5363], ["O", 0.7065, 0.7042, 0.8516], ["Ta", 0.5763, 0.6245, 0.4653], ["O", 0.4941, 0.3921, 0.1013], ["Ta", 0.4144, 0.4065, 0.7257], ["Ta", 0.4836, 0.539, 0.1793], ["O", 0.1623, 0.1147, 0.9883], ["O", 0.6438, 0.7081, 0.5975], ["O", 0.1107, 0.8908, 0.9326], ["O", 0.8345, 0.4825, 0.7933], ["O", 0.8242, 0.5957, 0.068], ["O", 0.3194, 0.0114, 0.6348], ["O", 0.1843, 0.2942, 0.5317], ["Ta", 0.2235, 0.5867, 0.1327], ["Ge", 0.5742, 0.3772, 0.9763], ["O", 0.6427, 0.0208, 0.5527], ["O", 0.8224, 0.8198, 0.4898], ["O", 0.9435, 0.7663, 0.6827], ["Ge", 0.2301, 0.8437, 0.0108], ["O", 0.6065, 0.4704, 0.4791], ["O", 0.008, 0.6822, 0.3743], ["O", 0.3002, 0.7981, 0.6636], ["O", 0.4786, 0.864, 0.7685], ["Ta", 0.6253, 0.1004, 0.0328], ["O", 0.4099, 0.4494, 0.5686], ["O", 0.8546, 0.0361, 0.4023], ["O", 0.6397, 0.2494, 0.9609], ["O", 0.8972, 0.8886, 0.8608], ["O", 0.1715, 0.7299, 0.0818], ["O", 0.6621, 0.1339, 0.1707], ["O", 0.0861, 0.5282, 0.1973], ["Ta", 0.359, 0.7545, 0.361], ["O", 0.7376, 0.1535, 0.7263], ["O", 0.0833, 0.4625, 0.7608], ["Ta", 0.8256, 0.0249, 0.8016], ["O", 0.5831, 0.6771, 0.1408], ["Ta", 0.6204, 0.7773, 0.7375], ["O", 0.1862, 0.513, 0.987], ["O", 0.1249, 0.7424, 0.5642], ["O", 0.9445, 0.6582, 0.8884], ["O", 0.6777, 0.6759, 0.3618], ["O", 0.1626, 0.6904, 0.8165], ["Ta", 0.316, 0.1047, 0.0554], ["Ta", 0.7919, 0.5848, 0.9124], ["Ta", 0.2607, 0.1791, 0.6086], ["Ta", 0.9443, 0.4682, 0.6768], ["O", 0.6274, 0.2357, 0.4939], ["Ge", 0.171, 0.5432, 0.8459], ["O", 0.9996, 0.2016, 0.4219], ["O", 0.5451, 0.3165, 0.6727], ["O", 0.8612, 0.5321, 0.2894], ["O", 0.1888, 0.2869, 0.2961], ["O", 0.7499, 0.0513, 0.9344], ["Ta", 0.9821, 0.0619, 0.5042], ["O", 0.3823, 0.62, 0.0851], ["Ta", 0.6082, 0.8337, 0.1881], ["O", 0.9666, 0.0934, 0.8473]]}, "structure_after_r2scan": {"lattice_angstrom": [[11.893, 0.089, 0.096], [0.089, 11.626, -0.109], [0.096, -0.109, 11.946]], "sites_fractional": [["O", 0.3079, 0.5458, 0.7754], ["O", 0.4699, 0.4127, 0.8704], ["O", 0.2932, 0.2752, 0.0707], ["O", 0.1101, 0.9231, 0.7284], ["Ta", 0.6097, 0.1583, 0.6434], ["Ta", 0.5017, 0.3322, 0.4827], ["O", 0.7121, 0.9035, 0.7426], ["Ta", 0.1154, 0.056, 0.8516], ["O", 0.3154, 0.2931, 0.7285], ["O", 0.4591, 0.1038, 0.9944], ["Ta", 0.9716, 0.7342, 0.5255], ["O", 0.1597, 0.1592, 0.743], ["O", 0.6459, 0.4945, 0.2078], ["O", 0.0319, 0.9049, 0.4922], ["O", 0.4678, 0.5971, 0.3298], ["Ta", 0.7504, 0.613, 0.2035], ["Ta", 0.3505, 0.7165, 0.7826], ["Ta", 0.0096, 0.7891, 0.8216], ["O", 0.2752, 0.9512, 0.0959], ["Ta", 0.328, 0.2937, 0.224], ["O", 0.4474, 0.3226, 0.3365], ["O", 0.2583, 0.6773, 0.279], ["O", 0.3527, 0.131, 0.2053], ["Ge", 0.0065, 0.5425, 0.3136], ["O", 0.7625, 0.7805, 0.1888], ["O", 0.3333, 0.7866, 0.9235], ["O", 0.4456, 0.7215, 0.4928], ["O", 0.6012, 0.933, 0.0726], ["O", 0.0392, 0.4408, 0.4139], ["O", 0.4958, 0.6527, 0.7574], ["O", 0.2756, 0.8728, 0.4403], ["O", 0.9476, 0.3259, 0.6146], ["O", 0.6695, 0.4864, 0.9464], ["Ge", 0.0974, 0.3045, 0.4145], ["O", 0.5039, 0.0962, 0.7455], ["O", 0.3, 0.0189, 0.8705], ["O", 0.9359, 0.5807, 0.5786], ["O", 0.3283, 0.466, 0.2092], ["O", 0.4586, 0.8322, 0.2645], ["O", 0.9066, 0.046, 0.6438], ["O", 0.1495, 0.0662, 0.5408], ["Ta", 0.7365, 0.9399, 0.4528], ["Ta", 0.189, 0.8929, 0.5789], ["Ge", 0.3989, 0.9966, 0.7635], ["O", 0.6509, 0.9252, 0.3269], ["O", 0.4002, 0.2072, 0.5387], ["O", 0.7056, 0.6956, 0.8412], ["Ta", 0.5762, 0.6236, 0.4608], ["O", 0.4978, 0.3926, 0.0953], ["Ta", 0.4146, 0.4094, 0.7244], ["Ta", 0.4866, 0.5392, 0.1769], ["O", 0.1579, 0.1227, 0.988], ["O", 0.6428, 0.7091, 0.5928], ["O", 0.1064, 0.8948, 0.9329], ["O", 0.8384, 0.4668, 0.7924], ["O", 0.8217, 0.5942, 0.0585], ["O", 0.318, 0.0136, 0.6403], ["O", 0.1826, 0.295, 0.532], ["Ta", 0.2299, 0.5887, 0.1336], ["Ge", 0.5714, 0.3784, 0.9674], ["O", 0.6399, 0.011, 0.5594], ["O", 0.8263, 0.8135, 0.4902], ["O", 0.9449, 0.7778, 0.6832], ["Ge", 0.2232, 0.8452, 0.01], ["O", 0.6035, 0.4666, 0.4749], ["O", 0.0083, 0.6768, 0.3789], ["O", 0.2984, 0.7971, 0.6647], ["O", 0.4756, 0.8639, 0.7691], ["Ta", 0.6181, 0.1039, 0.0295], ["O", 0.4088, 0.4497, 0.5691], ["O", 0.8506, 0.0377, 0.4168], ["O", 0.6309, 0.246, 0.9444], ["O", 0.8938, 0.8885, 0.8682], ["O", 0.1695, 0.7307, 0.0822], ["O", 0.6448, 0.1543, 0.1631], ["O", 0.0954, 0.5267, 0.199], ["Ta", 0.3624, 0.7589, 0.3613], ["O", 0.7348, 0.1525, 0.7275], ["O", 0.0898, 0.4589, 0.7666], ["Ta", 0.8242, 0.0243, 0.8041], ["O", 0.5851, 0.6796, 0.1421], ["Ta", 0.6191, 0.7751, 0.7344], ["O", 0.194, 0.5141, 0.9874], ["O", 0.1272, 0.7405, 0.564], ["O", 0.9437, 0.6528, 0.8761], ["O", 0.6771, 0.6748, 0.3581], ["O", 0.1608, 0.693, 0.8199], ["Ta", 0.3111, 0.107, 0.049], ["Ta", 0.7925, 0.5786, 0.9049], ["Ta", 0.2576, 0.1813, 0.6128], ["Ta", 0.9545, 0.4594, 0.6821], ["O", 0.6242, 0.2272, 0.4951], ["Ge", 0.1729, 0.5448, 0.8497], ["O", 0.0065, 0.1916, 0.4156], ["O", 0.5451, 0.317, 0.6718], ["O", 0.8661, 0.5338, 0.2765], ["O", 0.1911, 0.2889, 0.2995], ["O", 0.7472, 0.0541, 0.9351], ["Ta", 0.9815, 0.0614, 0.5114], ["O", 0.3863, 0.6219, 0.0843], ["Ta", 0.6115, 0.8382, 0.1912], ["O", 0.9622, 0.0963, 0.8519]]}, "run_times": ["r²SCAN and HSE06 on the channel's crystal in our DFT code (8 atoms): 8 s on 16 vCPUs (Intel Xeon).", "melt, quench and vibrations of the glass with PET-MAD, 6 runs (102 atoms): 1,553 to 2,145 s each on 4 vCPUs (AMD EPYC).", "r²SCAN relaxation of the glass in our DFT code, 6 runs (102 atoms): 282 to 823 s each on 16 vCPUs (Intel Xeon).", "levels of the glass in our DFT code, once with HSE06 and twice with dielectric-dependent PBE0, 6 runs (102 atoms): 458 to 1,643 s each on 16 vCPUs (Intel Xeon).", "melt and quench of the insulator on the channel with PET-MAD, 10 runs (282 atoms): 891 to 1,731 s each on 16 vCPUs (AMD EPYC, Intel Xeon).", "r²SCAN relaxation of the stack in our DFT code, 10 runs (378 atoms): 292 to 641 s each on 16 vCPUs (Intel Xeon)."]}